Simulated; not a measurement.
{"formula": "CaYMg2Au4", "space_group": "R-3m", "property": "orbital make-up of the electronic states", "method": {"name": "r²SCAN, with Löwdin's projections of the states", "program": "our DFT code", "known_error": "In our tests on 61 crystals, our DFT code and VASP agreed within 0.05 eV on a centre and 1 point on a share nine times in ten, but another choice of orbitals often changes a share by 10 to 60% of itself, and typically moves a centre by 0.1 eV, or by 0.3 for an early metal's d and 0.7 for a metal's p."}, "notes": ["Our DFT code projects the states on free atoms' orbitals, made orthogonal by Löwdin's method, and our own script averages over energy, so counts and shares are approximate.", "A shell's centre is the mean energy of the middle 80% of its filled states, over all its element's atoms, and its marks are the means around their 10% and 90% points. Its count includes its share of the bonds, so a formally empty shell has one too.", "Energies are from the Fermi level, and states are counted down to −12 eV, or −17 for Y 4d. A shell may have gaps between its marks, so its centre is a mean and needn't be a level. Weight in a distant band can pull a mark far out, and the centre too.", "Densities of states are of both spins, and are converged to about 5%, except beside narrow peaks and in dips. Those at the Fermi level are averaged over about 0.1 eV, so beside a steep edge they take in its tail.", "The empty d shell of Ca is projected on for the shares, and not for the counts.", "The d shells of Ca and Y are wide enough to take in part of the neighbours' states, so their weight in the filled states and at the Fermi level can be too high.", "These states are calculated without spin–orbit coupling, which would split Au 5d."], "caution": "Some of these results are doubtful; see the notes after them.", "structure": {"cell": {"a": 4.893, "c": 23.85}, "sites": [["Ca", "3a", 0, 0, 0], ["Y", "3b", 0, 0, 0.5], ["Mg", "6c", 0, 0, 0.2511], ["Au", "6c", 0, 0, 0.1276], ["Au", "6c", 0, 0, 0.3763]], "relaxed_in": "r²SCAN", "starting_structure": "a calculated one from the Alexandria database"}, "values": {"filled_shells": {"Y 4d": {"electrons_per_atom": 2.5, "centre_eV": -2.78, "lower_mark_eV": -5.8, "upper_mark_eV": -0.2}, "Au 5d": {"electrons_per_atom": 9.8, "centre_eV": -4.8, "lower_mark_eV": -5.6, "upper_mark_eV": -3.9}}, "states_at_the_fermi_level_per_eV_per_atom": 0.53, "mean_states_per_eV_per_atom_in_ranges_from_the_fermi_level": {"−1.5 to 0 eV": 0.35, "−0.3 to 0 eV": 0.53, "0 to 0.3 eV": 0.46, "0 to 1.5 eV": 0.39}, "shares_at_the_fermi_level_percent": {"Y 4d": 32, "Ca 3d": 13, "Au 5d": 6, "the rest": 49}, "states_at_the_fermi_level_per_eV_per_atom_of_its_element": {"Ca 3d": 0.56, "Y 4d": 1.36, "Au 5d": 0.064}}, "ground_state": {"method": "r²SCAN", "program": "our DFT code", "energy_above_hull_meV_per_atom": 34, "magnetic_order": "none"}, "notes_on_the_results": {"notes": ["Within 1.5 eV of the Fermi level the density of states, per eV and atom and averaged over about 0.1 eV, is highest (0.54) at −0.05 eV. It stays above half of that from −0.88 to +1.33 eV. Within 1.5 eV of the Fermi level it is lowest (0.21) at the lower end of that range.", "The rest of the states lies in shells that aren't named, such as most elements' outer s, or in no orbital, as between the atoms. At the Fermi level it is so large that the named shells are a poor description. Most metals' empty p shells aren't projected on, so their neighbours' counts and shares take in part of that weight."]}, "run_times": {"this_property": ["Our DFT code, r²SCAN single point with density of states, 2 runs (8 atoms, 9×9×9 k-mesh, 16×16×16 k-mesh for the density of states): 21 to 23 s each on 16 vCPUs (AMD EPYC).", "Of these, the runs added for the analysis of the shells (methods run: r²SCAN) used 6.1 vCPU-minutes.", "Of these, the runs added for the analysis of the Fermi level (methods run: r²SCAN) used 5.6 vCPU-minutes.", "A calculation may also rest on runs that weren't added for it."]}}